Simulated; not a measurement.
{"formula": "C2H11N9O8", "space_group": "Cc", "property": "Bader charges", "method": {"name": "r²SCAN+rVV10, with Bader's analysis of the density", "program": "our DFT code", "known_error": "In our tests on over 100 crystals, our DFT code's and VASP's mean charges of an element differed by 0.01 e in the median, and by about 0.3 e at most, in perchlorates, where our DFT code's match a calculation with all the electrons."}, "notes": ["Sites are numbered by element in the order of the structure's list, and are given only where an element's atoms differ by 0.05 e or more.", "A Bader charge is not an oxidation state: in a salt it's usually smaller, and in an alloy it also counts how the atoms share the space.", "Our own script averages the atoms' charges, and gives any maximum of the density on a bond between two like atoms of a non-metal or metalloid to those atoms.", "The remaining notes are on the crystal's structure and ground state.", "In a crystal of molecules, the gap in r²SCAN+rVV10 was typically 35 to 45% narrower than by G₀W₀ in our tests."], "values": {"mean_charges_e": {"C": 1.83, "H": 0.52, "O": -0.55, "N": -0.55}, "charges_of_unlike_sites_e": {"H1": 0.51, "H2": 0.5, "H3": 0.52, "H4": 0.5, "H5": 0.54, "H6": 0.5, "H7": 0.52, "H8": 0.52, "H9": 0.5, "H10": 0.56, "H11": 0.5, "O1": -0.58, "O2": -0.6, "O3": -0.54, "O4": -0.47, "O5": -0.57, "O6": -0.59, "O7": -0.45, "O8": -0.58, "N1": -1.34, "N2": -1.33, "N3": 0.9, "N4": -1.32, "N5": 0.74, "N6": -1.32, "N7": -0.84, "N8": 0.88, "N9": -1.32}, "mean_basin_volumes_Å3": {"C": 4.1, "H": 2.4, "O": 14.8, "N": 11.8}}, "structure": {"cell": {"a": 12.892, "b": 6.548, "c": 13.777, "beta": 116.66}, "sites": [["C", "4a", 0, 0.0956, 0], ["C", "4a", 0.2308, 0.2102, 0.5605], ["H", "4a", 0.0086, 0.0034, 0.1456], ["H", "4a", 0.0181, 0.2021, 0.871], ["H", "4a", 0.0857, 0.3558, 0.5394], ["H", "4a", 0.1331, 0.2609, 0.9974], ["H", "4a", 0.0996, 0.3169, 0.4193], ["H", "4a", 0.126, 0.1468, 0.1526], ["H", "4a", 0.2296, 0.2597, 0.7061], ["H", "4a", 0.3529, 0.1329, 0.7116], ["H", "4a", 0.358, 0.4275, 0.9757], ["H", "4a", 0.3807, 0.0609, 0.5686], ["H", "4a", 0.3538, 0.4573, 0.3593], ["O", "4a", 0.0053, 0.4631, 0.2762], ["O", "4a", 0.0164, 0.4506, 0.6291], ["O", "4a", 0.155, 0.3691, 0.7871], ["O", "4a", 0.1677, 0.1232, 0.344], ["O", "4a", 0.2708, 0.3131, 0.2163], ["O", "4a", 0.2938, 0.3183, 0.0695], ["O", "4a", 0.3348, 0.0267, 0.895], ["O", "4a", 0.4355, 0.4063, 0.2242], ["N", "4a", 0.0504, 0.0733, 0.1072], ["N", "4a", 0.0516, 0.2053, 0.953], ["N", "4a", 0.0601, 0.4523, 0.7316], ["N", "4a", 0.1302, 0.2968, 0.5006], ["N", "4a", 0.2638, 0.0705, 0.4116], ["N", "4a", 0.2748, 0.2017, 0.6673], ["N", "4a", 0.2998, 0.1246, 0.5186], ["N", "4a", 0.3334, 0.3452, 0.1701], ["N", "4a", 0.398, 0.4929, 0.4392]], "relaxed_in": "r²SCAN+rVV10", "starting_structure": "a measured one from the Crystallography Open Database"}, "ground_state": {"method": "r²SCAN+rVV10", "program": "our DFT code", "energy_above_hull_meV_per_atom": 390, "magnetic_order": "none"}, "run_times": {"this_property": ["Our DFT code, r²SCAN+rVV10 single point with Bader charges (60 atoms, 100 k-points): 48 s on 16 vCPUs (AMD EPYC)."]}}